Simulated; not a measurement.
{"formula": "Mn3PdN", "space_group": "Pm-3m", "property": "vacancy", "of": {"defect": "Pd vacancy", "charge": 0}, "method": {"name": "r²SCAN supercell, relaxed in a fixed cell", "program": "dft", "known_error": "In 25 pure metals the vacancy's energy was 0.3 eV from the measured one on average and up to 1.1 eV off; no alloy or metallic compound was checked, and of magnetic compounds only two oxides, whose O vacancies were 0.3 and 0.9 eV too high."}, "notes": ["It is in an antiferromagnetic supercell of 80 atoms that repeats every 11.2 Å.", "In the compound the chemical potential of Pd is at most its element's, and wherever it is lower, the vacancy costs less by as much.", "The remaining notes are on the crystal's structure and ground state.", "r²SCAN can give a metal moments that are too large, or that the real one lacks, and can choose the wrong order.", "r²SCAN's large moments on Mn made several metals' volumes over 5% too large in our tests."], "caution": "The crystal's structure or ground state is in some doubt; see the notes after the results.", "structure": {"cell": {"a": 3.98}, "sites": [["Mn", "3c", 0, 0.5, 0.5], ["Pd", "1a", 0, 0, 0], ["N", "1b", 0.5, 0.5, 0.5]], "relaxed_in": "r²SCAN", "starting_structure": "a measured one from the Crystallography Open Database"}, "values": {"formation_energy_with_its_atom_put_in_its_element_eV": 2.18, "the_same_with_no_atom_moved_eV": 2.33, "element_as": "fcc Pd (space group Fm-3m, ferromagnetic in r²SCAN, unlike the real metal; the moments lower that metal by about 10 meV per Pd atom)", "change_of_net_moment_muB": 0.6}, "ground_state": {"method": "r²SCAN", "program": "dft", "energy_above_hull_meV_per_atom": 0, "magnetic_order": "antiferromagnetic"}, "notes_on_the_results": {"notes": ["Relaxing moves the nearest atoms: 12 Mn by between 0.03 Å inwards and 0.08 Å outwards.", "A learned potential (PET-OMat) gave DFT its first guess, and found no other low minimum by pushing the atoms around this vacancy.", "The remaining notes are on the crystal's structure and ground state.", "In its magnetic order, a distortion strains the crystal by up to 1.2% and shifts atoms by up to 0.05 Å, which is averaged out in the structure that is given."]}, "run_times": {"this_property": ["The learned potential PET-OMat, relaxations of a supercell with a vacancy (79 atoms, 1 defect position): 80 s on 16 vCPUs (AMD EPYC).", "r²SCAN relaxation in a fixed cell, 2 runs (16 k-points, spin-polarised, 5 steps): 71 s (80 atoms) and 95 s (79 atoms) on 16 vCPUs (AMD EPYC).", "r²SCAN single point, 3 runs (spin-polarised): from 12 s (10 atoms, 1,000 k-points) to 3.9 min (79 atoms, 5×5×5 k-mesh) on 16 vCPUs (AMD EPYC), summing to 4.9 min.", "r²SCAN single point (10 atoms, 128 k-points, spin-polarised): 9 s on 4 vCPUs (AMD EPYC).", "Together these used 2.4 vCPU-hours.", "Its runs, timed or not, include those on the perfect crystal, but not any shared ones behind its element's energy."]}}